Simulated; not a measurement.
{"formula": "YMnO3", "space_group": "P6_3cm", "property": "effective masses", "method": {"name": "r²SCAN+U without spin–orbit coupling or phonons, as the bare bands' conductivity masses, averaged over each edge's carriers at 300 K", "program": "The DFT code and BoltzTraP2 26.3.1"}, "notes": ["A carrier's mass is the harmonic mean over directions.", "The distance to the next band is the least at one k-point, among the states within 0.1 eV of the edge.", "The masses are averaged over magnetic domains.", "A density-of-states mass is that of one band with both spins which would hold as many carriers.", "The moments are held in their order, which a real crystal may have lost at 300 K. Another order, even of nearly the same energy, can halve or double a heavy mass.", "These masses can depend strongly on the U, and with the same U two codes differed by a quarter in one of our tests. Real carriers in such a crystal may hop as small polarons, which are left out.", "The remaining notes are on the crystal's structure and ground state.", "In our tests on oxides, the gap in r²SCAN with a U missed measured ones by 0.5 eV on average, and was about as often too wide as too narrow.", "r²SCAN+U can choose the wrong magnetic order, or give one to a crystal that really has none."], "caution": "Some of these results are doubtful; see the notes after them.", "structure": {"cell": {"a": 6.138, "c": 11.446}, "sites": [["Y", "2a", 0, 0, 0], ["Y", "4b", "1/3", "2/3", 0.044], ["Mn", "6c", 0.3338, 0, 0.2753], ["O", "2a", 0, 0, 0.2986], ["O", "4b", "1/3", "2/3", 0.2561], ["O", "6c", 0.3066, 0, 0.1122], ["O", "6c", 0.3596, 0, 0.4383]], "relaxed_in": "r²SCAN+U (U = 1.7 eV on Mn)", "starting_structure": "a measured one from the Crystallography Open Database"}, "values": {"electron_mass_mₑ": 1.0, "electron_masses_by_direction_mₑ": {"in the ab plane": 0.68, "along c": 11}, "electron_density_of_states_mass_mₑ": 0.99, "effective_density_of_conduction_states_at_300_K_per_cm3": 2.5e+19, "conduction_bottom_at": "Γ", "distance_to_the_next_conduction_band_of_its_spin_eV": 0.0, "distance_to_the_conduction_bottom_of_the_other_spin_eV": 0.61, "hole_mass_mₑ": 6.4, "hole_masses_by_direction_mₑ": {"in the ab plane": 4.8, "along c": 19}, "hole_density_of_states_mass_mₑ": 5.7, "effective_density_of_valence_states_at_300_K_per_cm3": 3.4e+20, "valence_top_at": "Γ", "distance_to_the_next_valence_band_of_its_spin_eV": 0.0, "distance_to_the_valence_top_of_the_other_spin_eV": 0.47}, "ground_state": {"method": "r²SCAN+U", "program": "dft", "energy_above_hull_meV_per_atom": 0, "magnetic_order": "ferrimagnetic", "kind_of_order_is_decided_in_this_method": false}, "notes_on_the_results": {"notes": ["The gap of these bands, 1.30 eV, is well under HSE06's, 2.59, but HSE06 can overstate the gaps of such compounds, so either may be the nearer.", "The remaining notes are on the crystal's structure and ground state.", "The magnetic order is undecided, since the lowest states are too close to rank with confidence.", "The gap depends on the order: in r²SCAN+U and on the same k-points, another state, with opposed spins and no net moment, has a gap that is 0.06 eV wider."], "on_the_method": {"known_error": "We have no test on magnets or on bands as narrow as its holes', whose masses depend strongly on the functional and the U, and whose real carriers often hop as small polarons."}}, "run_times": {"this_property": ["r²SCAN+U single point with band energies, 7 runs (30 atoms, 320 k-points, spin-polarised): from 87 s (bands at 32 k-points) to 3.2 min (bands at 160 k-points) on 16 vCPUs (AMD EPYC), summing to 18 min.", "BoltzTraP2, band interpolation and Boltzmann transport (30 atoms, 8 bands, 293 irreducible k-points): 4 s on 4 vCPUs (AMD EPYC).", "Together these used 4.9 vCPU-hours."]}}